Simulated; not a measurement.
{"material": "amorphous HfO₂", "defect": "Cu in place of Hf", "method": "These results are calculated by density functional theory, in the hybrid HSE06 unless a key names another functional. The film is modelled by 6 periodic cells, with no surface, which were chosen from 12 for a low energy and a wide gap. First the learned potential PET-MAD-S 1.6 quenched them from the melt at about 70 K/ps, with springs to keep hot anions from pairing. r²SCAN then aged each by keeping whichever of over 100 local disturbances lowered it, and r²SCAN+rVV10 relaxed it to zero stress. Plain r²SCAN then relaxed its atoms once more. Each site is a random Hf atom of a cell. The film only relaxes about the defect, and isn't melted or annealed with it, so an impurity that was there during growth may be bonded otherwise. Our plane-wave PAW DFT code relaxed each charge at fixed volume and spin, first in r²SCAN (500 eV) from distorted starts and from the neighbouring charges' structures, and then in HSE06 (450 eV) from the best of those, at Γ. Spin–orbit coupling and zero-point motion are left out. Charged cells have Kumagai and Oba's correction, and vertical levels that of Gake et al., both in our own code, with the film's dielectric constants from perturbation theory in r²SCAN, at Γ in one to three of its cells.", "known_error": "In our tests, mostly on vacancies, H and main-group guests in oxides and nitrides, a site's thermodynamic level in HSE06 moved by 0.05 eV in VASP at the same structures (root mean square), by 0.2 in a cell four times as large, and by 0.2 with 60% more starts, which moved a mean of six sites by 0.1. Most hardly moved, and a few by 1 eV or more. Those starts moved HSE06's vertical levels by 0.4 eV, and formation energies in both HSE06 and r²SCAN by 0.2, apart from two sites in Si₃N₄. Where we compared them, HSE06's gaps of such cells lay from about 1.5 eV under measured ones (SiO₂ and AlN) to about 1 over (Nb₂O₅), so whether a level near an edge is in a real film's gap isn't settled.", "check_against_measurements": "In HSE06, eleven vertical levels in amorphous oxides were 0.9 eV from measured absorption, photoemission and detrapping energies (root mean square), which misses our bar of 0.6, though an absorption also has the attraction that these leave out. The error in a change was 1.2 eV, against 2.1 for predicting none. HSE06's thermodynamic levels in two silicate glasses failed against redox potentials in melts: under 80% of pairs were in order, and changes were worse than predicting none. A melt compensates each charge and these cells don't, and the errors follow the defect's charge, by about 1 eV for each unit.", "definitions": "A level is the Fermi level at which two relaxed charges are equal in energy, whatever barrier lies between them. A vertical level keeps the atoms of its first charge, and has no attraction between electron and hole. Each method's edges are its own highest filled and lowest empty levels of the same cell with nothing added. They can be tail states, and they and the film's own traps can lie on the miscoordinated atoms that a fast quench leaves. U is the level at which a charge gains an electron less that at which it loses one. It is given only at sites where every carrier is on or beside the defect, and the spin on the Cu changes in both steps with no bond between anions made or broken, so its mean needn't be the difference of the mean levels. A carrier counts as spread if under about half of it lies in a sphere of 15 atoms' volume. So small a cell can't hold a shallow, hydrogen-like state. A state with no unpaired electron is spin-restricted. Each method has its own state of each charge, which is the lowest that it found, except that one with a spread carrier has to be 0.7 eV lower to count, and one with a carrier trapped elsewhere 0.5 eV. Charges that weren't tried can be lower, as the film itself can trap further carriers. A bond is any contact within 0.45 Å of the covalent radii's sum that no third atom bridges at over 80°. Formation energies have the Fermi level at the method's own valence edge, and exchange atoms with fcc Cu and hcp Hf. They leave out what the glass itself gained, where undoing the defect shows a gain. If the Cu held all the change, its formal valence would be the charge plus 4. An atom's spin or share is that in its Voronoi cell.", "charges_tried": ["0", "−1", "−2", "−3"], "site": "3 of 6", "place_angstrom": [0.88, 11.02, 4.26], "bonds_of_the_Hf_that_was_there_in_r2scan": "O at 2.01, O at 2.03, O at 2.09, O at 2.19, O at 2.24, O at 2.26, O at 2.68 Å", "the_host_cells_atoms_by_number_of_bonds_in_r2scan": {"Hf": {"5": 1, "6": 13, "7": 21, "8": 1}, "O": {"2": 1, "3": 49, "4": 21, "5": 1}}, "structure_before_relaxing_made_from_the_r2scan_host": {"lattice_angstrom": [[10.938, -0.028, -0.03], [-0.025, 11.198, -0.152], [-0.032, -0.155, 10.97]], "positions_angstrom": {"Hf1": [6.68, 6.66, 3.52], "Hf2": [5.98, 1.16, 1.39], "Hf3": [10.53, 9.28, 6.73], "Hf4": [8.79, 0.35, 9.76], "Hf5": [5.12, 8.15, 1.07], "Hf6": [5.06, 5.29, 9.14], "Hf7": [2.03, 9.23, 1.51], "Hf8": [10.78, 1.2, 7.3], "Hf9": [2.1, 4.07, 8.31], "Hf10": [7.64, 8.37, 9.2], "Hf11": [6.44, 10.15, 6.79], "Hf12": [2.28, 2.23, 1.56], "Hf13": [10.41, 8.07, 0.11], "Hf14": [1.04, 5.84, 5.53], "Hf15": [5.57, 2.1, 8.78], "Hf16": [10.15, 6.3, 8.27], "Hf17": [4.31, 5.18, 5.21], "Hf18": [4.87, 4.41, 1.29], "Hf19": [6.79, 6.37, 6.71], "Hf20": [10.22, 4.42, 2.96], "Hf21": [9.7, 7.99, 3.35], "Hf22": [2.2, 5.89, 10.92], "Hf23": [1.15, -0.02, 10.28], "Hf24": [4.48, 10.11, 9.85], "Hf25": [7.17, 3.62, 3.73], "Hf26": [3.73, 8.35, 4.34], "Hf27": [1.99, 2.65, 5.27], "Hf28": [8.8, 1.16, 4.87], "Hf29": [8.14, 5.59, 0.51], "Hf30": [3.17, 10.43, 6.83], "Hf31": [6.45, 10.24, 3.34], "Hf32": [9.12, 10.87, 1.59], "Hf33": [5.0, 1.33, 5.14], "Hf34": [8.44, 3.49, 8.12], "Hf35": [10.64, 3.07, 10.77], "O36": [4.13, 3.11, 4.81], "O37": [10.12, 0.3, 3.44], "O38": [2.72, 10.81, 8.86], "O39": [5.93, 8.7, 10.24], "O40": [3.45, 8.84, 10.97], "O41": [2.77, 8.72, 6.07], "O42": [6.44, 3.84, 8.11], "O43": [6.55, 6.6, 8.76], "O44": [6.88, 2.2, 5.1], "O45": [9.47, 10.98, 6.2], "O46": [2.85, 4.48, 1.15], "O47": [9.28, 4.02, 1.08], "O48": [10.67, 6.25, 3.95], "O49": [9.57, 6.83, 1.56], "O50": [7.49, 10.39, 8.51], "O51": [5.23, 0.78, 10.31], "O52": [7.72, 0.53, 11.42], "O53": [2.3, 9.81, 3.5], "O54": [0.19, 7.32, 6.65], "O55": [2.79, 6.46, 4.64], "O56": [10.61, 10.83, 8.56], "O57": [3.47, 7.97, 2.3], "O58": [5.57, 10.28, 1.34], "O59": [8.95, 9.64, -0.3], "O60": [5.37, 0.91, 7.2], "O61": [8.14, 7.46, 4.57], "O62": [7.1, 8.33, 7.02], "O63": [10.7, 9.17, 4.68], "O64": [1.09, 4.36, 10.06], "O65": [9.1, 3.02, 3.86], "O66": [0.47, 6.8, 9.77], "O67": [8.19, 9.33, 2.62], "O68": [4.89, 10.07, 5.2], "O69": [5.29, 7.09, 5.11], "O70": [1.27, 7.32, 1.15], "O71": [0.41, 4.92, 7.39], "O72": [1.51, 1.97, 10.61], "O73": [8.54, 5.43, 7.22], "O74": [4.37, 6.29, 0.14], "O75": [7.69, 0.67, 2.88], "O76": [10.01, 2.09, 9.04], "O77": [4.01, 3.38, 8.98], "O78": [9.32, 4.5, 9.63], "O79": [0.77, 4.07, 4.46], "O80": [5.13, 5.16, 3.13], "O81": [9.46, 8.28, 8.15], "O82": [4.26, 2.41, 1.27], "O83": [7.54, 1.86, 9.11], "O84": [6.68, 6.8, 1.4], "O85": [0.9, 9.48, -0.3], "O86": [7.26, 10.9, 5.1], "O87": [6.61, 5.03, 5.09], "O88": [9.15, 2.34, 6.62], "O89": [2.61, 4.49, 6.27], "O90": [5.66, 8.41, 3.12], "O91": [1.95, 1.58, 3.46], "O92": [3.05, 0.81, 5.67], "O93": [2.23, 11.33, 0.97], "O94": [5.2, 0.71, 3.31], "O95": [0.23, 1.56, 5.35], "O96": [3.02, 5.78, 8.99], "O97": [1.09, 10.68, 6.47], "O98": [4.92, 5.58, 7.08], "O99": [10.31, 0.84, 0.31], "O100": [0.56, 3.38, 1.78], "O101": [10.72, 9.29, 1.93], "O102": [6.3, 4.62, -0.23], "O103": [8.11, 5.24, 2.87], "O104": [4.79, 9.66, 7.92], "O105": [6.48, 3.09, 1.97], "O106": [8.74, 6.89, 10.13], "O107": [1.59, 2.31, 7.4], "Cu108": [0.88, 11.02, 4.26]}}, "gap_in_hse06_ev": 5.76, "gap_in_r2scan_ev": 4.62, "levels": [{"charges": "0/−1", "above_valence_edge_in_hse06_ev": 1.82, "below_conduction_edge_in_hse06_ev": 3.94, "above_valence_edge_in_r2scan_ev": 0.38}, {"charges": "−1/−2", "above_valence_edge_in_hse06_ev": 1.18, "below_conduction_edge_in_hse06_ev": 4.58, "above_valence_edge_in_r2scan_ev": 0.97}, {"charges": "−2/−3", "above_valence_edge_in_hse06_ev": 3.54, "below_conduction_edge_in_hse06_ev": 2.22, "above_valence_edge_in_r2scan_ev": 2.63}, {"charges": "0/−2", "above_valence_edge_in_hse06_ev": 1.5, "below_conduction_edge_in_hse06_ev": 4.26, "above_valence_edge_in_r2scan_ev": 0.68}], "vertical_levels": [{"from_charge": "0", "to_charge": "−1", "above_valence_edge_in_hse06_ev": 4.54, "below_conduction_edge_in_hse06_ev": 1.22}, {"from_charge": "−1", "to_charge": "−2", "above_valence_edge_in_hse06_ev": 2.26, "below_conduction_edge_in_hse06_ev": 3.49}, {"from_charge": "−2", "to_charge": "−3", "above_valence_edge_in_hse06_ev": 4.6, "below_conduction_edge_in_hse06_ev": 1.16}, {"from_charge": "−3", "to_charge": "−2", "above_valence_edge_in_hse06_ev": 2.39, "below_conduction_edge_in_hse06_ev": 3.37}], "u_by_charge_in_hse06_ev": {"−2": 2.36}, "states_in_hse06": [{"charge": "0", "unpaired_electrons": 1, "carriers": "on or beside the defect", "lowest_of_the_charges_tried_at_fermi_levels": "below 1.50 eV", "formation_energy_in_r2scan_ev": 11.2, "bonds_of_the_added_Cu": "O at 1.89, O at 1.91, O at 2.02, O at 2.22, O at 2.24 Å", "new_bonds_between_anions": ["O53–O57 at 1.47 Å"], "atoms_with_most_spin": [{"atom": "Cu108", "spin": 0.73}], "other_minima": [{"uncorrected_energy_over_this_in_hse06_ev": 0.88, "unpaired_electrons": 1}, {"uncorrected_energy_over_this_in_hse06_ev": 0.89, "unpaired_electrons": 3}, {"uncorrected_energy_over_this_in_hse06_ev": 1.28, "unpaired_electrons": 3}, {"uncorrected_energy_over_this_in_hse06_ev": 1.47, "unpaired_electrons": 1}], "unpaired_electrons_tried_in_either_method": [1, 3], "starts": {"HSE06": 7, "r²SCAN": 16}, "largest_force_ev_per_angstrom": 0.036, "relaxed_positions_of_atoms_that_moved_over_0.15_angstrom": {"Hf5": [5.25, 8.16, 0.9], "Hf7": [1.83, 9.41, 1.51], "Hf12": [2.33, 2.36, 1.46], "Hf26": [3.72, 8.32, 4.63], "Hf30": [3.09, 10.52, 6.92], "Hf31": [6.31, 10.16, 3.34], "O36": [4.31, 3.15, 4.87], "O40": [3.47, 8.88, 11.19], "O41": [2.85, 8.71, 6.3], "O49": [9.7, 6.7, 1.52], "O53": [1.91, 9.42, 3.65], "O57": [3.23, 9.61, 3.05], "O60": [5.51, 0.97, 7.18], "O63": [10.52, 9.01, 4.73], "O67": [8.04, 9.21, 2.63], "O70": [1.57, 7.41, 1.25], "O82": [4.32, 2.44, 1.13], "O90": [5.35, 8.29, 2.97], "O91": [2.31, 2.0, 3.36], "O92": [3.18, 0.88, 5.8], "O101": [10.58, 9.21, 1.91], "O104": [4.78, 9.82, 7.97], "Cu108": [0.41, 10.85, 4.46]}}, {"charge": "−1", "unpaired_electrons": 2, "carriers": "on or beside the defect", "formation_energy_in_r2scan_ev": 11.58, "correction_included_in_hse06_ev": 0.29, "bonds_of_the_added_Cu": "O at 1.86, O at 1.89, O at 1.93, O at 1.96 Å", "atoms_with_most_spin": [{"atom": "Cu108", "spin": 1.0}, {"atom": "O37", "spin": 0.26, "from_the_added_atom_angstrom": 1.9, "bonds": "Cu at 1.89, Hf at 2.06, Hf at 2.11 Å"}, {"atom": "O91", "spin": 0.25, "from_the_added_atom_angstrom": 2.0, "bonds": "Cu at 1.96, Hf at 2.06, Hf at 2.09 Å"}, {"atom": "O95", "spin": 0.2, "from_the_added_atom_angstrom": 1.9, "bonds": "Cu at 1.93, Hf at 2.10, Hf at 2.11, Hf at 2.41 Å"}], "other_minima": [{"uncorrected_energy_over_this_in_hse06_ev": 0.25, "unpaired_electrons": 0}, {"uncorrected_energy_over_this_in_hse06_ev": 0.39, "unpaired_electrons": 0}], "unpaired_electrons_tried_in_either_method": [0, 2], "starts": {"HSE06": 4, "r²SCAN": 20}, "largest_force_ev_per_angstrom": 0.011, "relaxed_positions_of_atoms_that_moved_over_0.15_angstrom": {"O53": [2.16, 9.93, 3.51], "O56": [10.53, 10.89, 8.69], "O63": [10.55, 9.01, 4.71], "O92": [3.17, 0.89, 5.84], "O95": [0.3, 1.39, 5.29], "O97": [1.09, 10.63, 6.8], "Cu108": [0.96, 11.29, 3.89]}}, {"charge": "−2", "unpaired_electrons": 1, "carriers": "on or beside the defect", "lowest_of_the_charges_tried_at_fermi_levels": "above 1.50 eV and below 3.54 eV", "formation_energy_in_r2scan_ev": 12.55, "correction_included_in_hse06_ev": 0.76, "bonds_of_the_added_Cu": "O at 1.86, O at 1.88, O at 2.00, O at 2.31 Å", "atoms_with_most_spin": [{"atom": "Cu108", "spin": 0.77}], "unpaired_electrons_tried_in_either_method": [1], "starts": {"HSE06": 2, "r²SCAN": 12}, "largest_force_ev_per_angstrom": 0.016, "relaxed_positions_of_atoms_that_moved_over_0.15_angstrom": {"Hf25": [7.06, 3.56, 3.85], "Hf27": [1.81, 2.51, 5.25], "O36": [4.72, 3.25, 4.77], "O44": [7.01, 2.05, 5.14], "O45": [9.44, 10.92, 6.34], "O56": [10.57, 10.87, 8.72], "O60": [5.56, 0.94, 7.18], "O79": [0.59, 4.02, 4.54], "O86": [7.38, 10.74, 5.06], "O89": [2.64, 4.33, 6.16], "O91": [2.42, 2.06, 3.47], "O92": [3.19, 1.0, 5.91], "O93": [2.14, 11.38, 1.08], "O95": [0.23, 1.35, 5.33], "O97": [1.11, 10.61, 6.81], "Cu108": [0.61, 10.66, 3.91]}}, {"charge": "−3", "unpaired_electrons": 0, "carriers": "on or beside the defect", "lowest_of_the_charges_tried_at_fermi_levels": "above 3.54 eV", "formation_energy_in_r2scan_ev": 15.18, "correction_included_in_hse06_ev": 1.44, "bonds_of_the_added_Cu": "O at 1.90, O at 1.95, O at 2.37 Å", "unpaired_electrons_tried_in_either_method": [0, 2], "starts": {"HSE06": 2, "r²SCAN": 11}, "largest_force_ev_per_angstrom": 0.029, "relaxed_positions_of_atoms_that_moved_over_0.15_angstrom": {"Hf25": [7.05, 3.54, 3.86], "Hf27": [1.78, 2.52, 5.27], "Hf28": [8.93, 1.06, 4.88], "O36": [4.78, 3.27, 4.78], "O44": [7.01, 1.98, 5.1], "O45": [9.45, 10.94, 6.37], "O56": [10.57, 10.89, 8.75], "O60": [5.57, 0.97, 7.15], "O63": [10.5, 8.98, 4.75], "O79": [0.6, 4.03, 4.53], "O82": [4.3, 2.44, 1.12], "O86": [7.44, 10.66, 5.05], "O89": [2.64, 4.33, 6.17], "O91": [2.5, 2.16, 3.5], "O92": [3.18, 1.01, 5.92], "O97": [1.1, 10.63, 6.82], "O101": [10.62, 9.17, 1.95], "Cu108": [0.83, 10.87, 3.79]}}]}